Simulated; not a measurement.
{"formula": "Sr2CaTeO6", "space_group": "R-3", "property": "spin–orbit splittings at the band edges", "method": {"name": "r²SCAN with spin–orbit coupling", "program": "dft", "known_error": "In our tests on 11 semiconductors with no atom heavier than tellurium, r²SCAN's split-off energies were typically 5% under the measured ones (in Carrier and Wei, arXiv:cond-mat/0403409), while its gaps are usually too narrow, and its spin splittings have had only one test against measurement (Sakano et al., arXiv:1205.3005)."}, "notes": ["The bands, and so the gap, were made self-consistent with spin–orbit coupling, with no atom moved.", "The crystal has an inversion, which with time reversal keeps every level twofold, so no band's spins are split.", "Coordinates of k are in the reciprocal axes of the conventional cell.", "The remaining notes are on the crystal's structure and ground state.", "The gap in r²SCAN is typically 20 to 30% too narrow, by our tests."], "structure": {"cell": {"a": 5.869, "c": 14.03}, "sites": [["Sr", "6c", 0, 0, 0.2542], ["Ca", "3a", 0, 0, 0], ["Te", "3b", 0, 0, 0.5], ["O", "18f", 0.0339, 0.4475, 0.2457]], "relaxed_in": "r²SCAN", "starting_structure": "a calculated one from the Open Quantum Materials Database"}, "values": {"r²SCAN_gap_without_the_coupling_eV": 4.34, "r²SCAN_gap_with_the_coupling_eV": 4.34, "valence_top_at": "zone-boundary point k = (0, 0.5, 1)", "conduction_bottom_at": "Γ", "valence_spin_splitting_meV": 0, "valence_spin_splitting_coefficient_α_eV_Å": 0, "conduction_spin_splitting_meV": 0, "conduction_spin_splitting_coefficient_α_eV_Å": 0}, "measured": ["Measured on Sr2CaTeO6 (monoclinic double perovskite, P21/c): band gap 3.75 eV (ceramic, UV-vis diffuse reflectance)."], "ground_state": {"method": "r²SCAN", "program": "dft", "energy_above_hull_meV_per_atom": 7, "magnetic_order": "none"}, "notes_on_the_results": {"notes": ["Without the coupling, neither edge is a threefold level that lies clear of the other bands, so no split-off energy is given.", "The remaining notes are on the crystal's structure and ground state.", "The crystal lies 7 meV per atom above another structure of this formula, a measured one (COD 1536761) in space group P2_1/c."]}, "run_times": {"this_property": ["r²SCAN+SOC single point with band energies (10 atoms, 4×4×4 k-mesh, with a search for the band edges over many further k-points): 6 s on 16 vCPUs (AMD EPYC)."]}}